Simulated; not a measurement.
{"formula": "Ag3Au8In2", "space_group": "Cmmm", "property": "orbital make-up of the electronic states", "method": {"name": "r²SCAN, with Löwdin's projections of the states", "program": "our DFT code", "known_error": "In our tests on 61 crystals, our DFT code and VASP agreed within 0.05 eV on a centre and 1 point on a share nine times in ten, but another choice of orbitals often changes a share by 10 to 60% of itself, and typically moves a centre by 0.1 eV, or by 0.3 for an early metal's d and 0.7 for a metal's p."}, "notes": ["Our DFT code projects the states on free atoms' orbitals, made orthogonal by Löwdin's method, and our own script averages over energy, so counts and shares are approximate.", "A shell's centre is the mean energy of the middle 80% of its filled states, over all its element's atoms, and its marks are the means around their 10% and 90% points. Its count includes its share of the bonds, so a formally empty shell has one too.", "Energies are from the Fermi level, and states are counted down to −12 eV, or −17 for In 5s and In 5p. A shell may have gaps between its marks, so its centre is a mean and needn't be a level. Weight in a distant band can pull a mark far out, and the centre too.", "Densities of states are of both spins, and are converged to about 5%, except beside narrow peaks and in dips. Those at the Fermi level are averaged over about 0.1 eV, so beside a steep edge they take in its tail.", "These states are calculated without spin–orbit coupling, which would split Au 5d and In 5p."], "caution": "Some of these results are doubtful; see the notes after them.", "values": {"filled_shells": {"Ag 4d": {"electrons_per_atom": 9.9, "centre_eV": -4.48, "lower_mark_eV": -6.1, "upper_mark_eV": -3.1}, "Au 5d": {"electrons_per_atom": 9.7, "centre_eV": -4.62, "lower_mark_eV": -6.4, "upper_mark_eV": -2.9}, "In 5s": {"electrons_per_atom": 1.4, "centre_eV": -5.69, "lower_mark_eV": -8.6, "upper_mark_eV": -1.1}, "In 5p": {"electrons_per_atom": 2.1, "centre_eV": -3.9, "lower_mark_eV": -7.3, "upper_mark_eV": -0.5}}, "states_at_the_fermi_level_per_eV_per_atom": 0.29, "mean_states_per_eV_per_atom_in_ranges_from_the_fermi_level": {"−1.5 to 0 eV": 0.26, "−0.3 to 0 eV": 0.26, "0 to 0.3 eV": 0.3, "0 to 1.5 eV": 0.31}, "shares_at_the_fermi_level_percent": {"In 5p": 28, "Au 5d": 17, "In 5s": 6, "Ag 4d": 3, "the rest": 47}, "states_at_the_fermi_level_per_eV_per_atom_of_its_element": {"Ag 4d": 0.036, "Au 5d": 0.079, "In 5s": 0.11, "In 5p": 0.54}}, "structure": {"cell": {"a": 7.825, "b": 16.966, "c": 3.926}, "sites": [["Ag", "2a", 0, 0, 0], ["Ag", "4h", 0.2795, 0, 0.5], ["Au", "4j", 0, 0.1251, 0.5], ["Au", "4j", 0, 0.3679, 0.5], ["Au", "8p", 0.2461, 0.3739, 0], ["In", "4i", 0, 0.2474, 0]], "relaxed_in": "r²SCAN", "starting_structure": "a calculated one from the Alexandria database"}, "ground_state": {"method": "r²SCAN", "program": "our DFT code", "energy_above_hull_meV_per_atom": 52, "magnetic_order": "none"}, "notes_on_the_results": {"notes": ["Within 1.5 eV of the Fermi level the density of states, per eV and atom and averaged over about 0.1 eV, is highest (0.34) at +1.00 eV. Within 1.5 eV of the Fermi level it is lowest (0.24) at −0.85 eV.", "The rest of the states lies in shells that aren't named, such as most elements' outer s, or in no orbital, as between the atoms. At the Fermi level it is so large that the named shells are a poor description. Most metals' empty p shells aren't projected on, so their neighbours' counts and shares take in part of that weight."]}, "run_times": {"this_property": ["Our DFT code, r²SCAN single point with density of states (13 atoms, 225 k-points, 1,700-point k-mesh for the density of states): 78 s on 16 vCPUs (Intel Xeon)."]}}